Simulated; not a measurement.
{"formula": "Sr2InGa3Al4", "space_group": "P-4m2", "property": "relaxed structure and formation energy", "method": {"name": "r²SCAN", "program": "dft", "known_error": "On alloys and other crystals with few anions or none in our tests, it missed measured formation enthalpies by 0.05 eV per atom and volumes by 1.5% on average. Its competing phases and elements may have used any of our builds. Put on one zero, their energies agreed within 0.13 meV per atom in nine of ten, but about one magnetic run in fifty ended in another state."}, "notes": ["A learned potential took the relaxation's first steps, and DFT finished it. No distortion of lower symmetry was looked for, except any that an order of spins or orbitals brings, so the crystal may be unstable against one.", "The hull is built from a list of measured and predicted phases of these elements, in the same method. Most of those were relaxed by a learned potential and then loosely by DFT, which in a few left the potential's cell as it was.", "The states at the Fermi level are averaged over about 0.1 eV.", "A label such as Ga1 counts that element's sites, in the structure's order.", "Our list of phases has no other structure of this formula, so none was compared."], "values": {"formation_energy_eV_per_atom": -0.374, "energy_above_hull_meV_per_atom": 45, "cohesive_energy_eV_per_atom": 3.26, "band_gap_eV": 0.0, "states_at_fermi_level_per_eV_per_atom": 0.23, "unenhanced_sommerfeld_coefficient_mJ_per_K2_per_mol_of_atoms": 0.53, "density_g_per_cm3": 4.54, "volume_Å3_per_atom": 22.2, "magnetic_order": "none", "dimensions_of_bonding": 3, "is_polar": false, "nearest_neighbours_Å": {"Ga–Al": 2.54, "In–Al": 2.72, "Sr–Al": 3.42}, "neighbours": {"Sr": "8 Al (4 at 3.42 and 4 at 3.52 Å), 6 Ga (4 at 3.42 and 2 at 3.58 Å) and 2 In at 3.58 Å", "In": "4 Al at 2.72 Å, 4 Ga at 3.18 Å and 4 Sr at 3.58 Å [distorted cuboctahedron]", "Ga1": "4 Al at 2.72 Å, 4 In at 3.18 Å and 4 Sr at 3.58 Å [distorted cuboctahedron]", "Ga2": "5 Al (1 at 2.54 and 4 at 2.66 Å) and 4 Sr at 3.42 Å", "Al1 and Al2": "4 Ga at 2.66 Å, 4 Al at 3.18 Å and 4 Sr at 3.52 Å [distorted cuboctahedron]", "Al3": "3 Ga (1 at 2.54 and 2 at 2.72 Å), 2 In at 2.72 Å and 4 Sr at 3.42 Å"}, "lowest_mixture_of_other_formulas": [{"formula": "SrGa2Al2", "space_group": "I4/mmm", "share_of_atoms": 0.75, "formation_energy_eV_per_atom": -0.433, "structure_is_from": "the Materials Project"}, {"formula": "SrIn2", "space_group": "P6_3/mmc", "share_of_atoms": 0.15, "formation_energy_eV_per_atom": -0.621, "structure_is_from": "the Materials Project"}, {"formula": "Al", "share_of_atoms": 0.1}], "energy_above_that_mixture_meV_per_atom": 45}, "structure": {"cell": {"a": 4.492, "c": 11.004}, "sites": [["Sr", "2g", 0, 0.5, 0.2535], ["In", "1a", 0, 0, 0], ["Ga", "1b", 0.5, 0.5, 0], ["Ga", "2g", 0, 0.5, 0.63], ["Al", "1c", 0.5, 0.5, 0.5], ["Al", "1d", 0, 0, 0.5], ["Al", "2g", 0, 0.5, 0.8606]], "relaxed_in": "r²SCAN", "before_relaxation": {"source": "a calculated one from the Alexandria database", "space_group": "P-4m2", "cell": {"a": 4.509, "c": 11.154}, "sites": [["Sr", "2g", 0, 0.5, 0.2546], ["In", "1a", 0, 0, 0], ["Ga", "1b", 0.5, 0.5, 0], ["Ga", "2g", 0, 0.5, 0.6291], ["Al", "1c", 0.5, 0.5, 0.5], ["Al", "1d", 0, 0, 0.5], ["Al", "2g", 0, 0.5, 0.8596]]}}, "notes_on_the_results": {"notes": ["The formation energy is relative to fcc Sr (ferromagnetic in r²SCAN, unlike the real metal; the moments lower that metal by about 8 meV per Sr atom), tetragonal In, α-Ga and fcc Al.", "No moments survive from a start with parallel spins.", "It has no gap, as the valence and conduction bands overlap, by at least 0.65 eV."]}, "run_times": {"relaxation_and_ground_state": ["The learned potential PET-MAD, first guess at the structure, which DFT may not use (10 atoms): 10 s on 4 vCPUs (AMD EPYC).", "r²SCAN single point, 4 runs (10 atoms): from 13 s (144 k-points, light settings) to 21 s (144 k-points, spin-polarised, light settings) on 4 vCPUs (AMD EPYC), summing to 65 s.", "r²SCAN relaxation (10 atoms, 196 k-points, 4 steps): 9 s on 16 vCPUs (AMD EPYC).", "r²SCAN single point with band energies, 2 runs (10 atoms, 196 k-points): 10 s (bands at 121 k-points) and 15 s (bands at 334 k-points) on 16 vCPUs (AMD EPYC).", "r²SCAN single point with band energies, 2 runs (10 atoms, 196 k-points): 18 s (bands at 35 k-points) and 19 s (bands at 25 k-points) on 4 vCPUs (AMD EPYC).", "Together these used 17 vCPU-minutes."]}}